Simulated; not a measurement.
{"material": "amorphous Ge₃₇As₂₆Ga₆S₃₁", "nominal_atomic_percent": {"As": 26.0, "Ga": 6.0, "Ge": 37.0, "S": 31.0}, "how_its_cells_were_made": "A learned potential (a NEP) cooled 6 melts of about 100 atoms (starting temperature 1200 K) at 0.7 K/ps, under 0.3 GPa, and another, PET-MAD, annealed them. VASP, in r²SCAN+rVV10 without spin, then relaxed each glass's atoms and volume at 0 K. The melts were cooled under a load, which was chosen to bring six trial glasses near their measured densities. So fast a quench leaves more disorder than a real glass has, and the composition may really crystallise or unmix.", "cell": "Number 2 of 6. One cell's values scatter about the glass's.", "atoms_in_the_cell": {"As": 26, "Ga": 6, "Ge": 37, "S": 31}, "structure": {"method": "A learned potential's quench, last relaxed in r²SCAN+rVV10 by our DFT code.", "cubic_cell_side_angstrom": 13.369, "positions_angstrom": {"As": [[7.86, 9.62, 12.68], [6.26, 9.49, 4.45], [0.42, 1.36, 9.84], [10.55, 11.15, 0.52], [10.22, 3.31, 1.35], [11.54, 12.0, 3.94], [1.08, 1.89, 2.85], [3.24, 11.32, 6.12], [4.94, 12.53, 4.51], [6.29, 12.72, 1.11], [11.12, 5.57, 0.95], [11.95, 13.26, 10.49], [1.36, 11.65, 4.56], [12.86, 5.29, 2.75], [2.43, 7.68, 4.23], [9.17, 9.12, 10.65], [9.8, 8.55, 4.02], [12.74, 10.65, 5.65], [3.39, 1.9, 12.66], [8.55, 12.71, 6.13], [9.52, 10.59, 6.95], [1.11, 12.31, 12.98], [9.53, 11.19, 9.35], [12.63, 0.56, 12.76], [5.88, 1.8, 1.11], [3.02, 5.65, 11.6]], "Ga": [[7.65, 3.77, 9.54], [0.19, 1.51, 7.39], [7.93, 7.22, 9.59], [6.05, 6.24, 6.63], [10.35, 1.68, 10.65], [7.4, 2.45, 12.66]], "Ge": [[3.71, 1.47, 8.26], [7.31, 9.52, 6.75], [7.2, 11.97, 9.53], [2.25, 0.32, 11.11], [9.68, 10.75, 2.79], [13.24, 2.79, 11.73], [9.45, 6.51, 2.57], [1.86, 9.74, 3.15], [8.79, 4.16, 3.29], [12.12, 2.92, 2.84], [4.06, 9.03, 5.48], [6.38, 5.09, 0.98], [10.76, 0.3, 5.67], [6.03, 7.25, 3.41], [3.8, 6.89, 2.33], [13.27, 7.43, 7.56], [6.47, 11.67, 12.0], [11.3, 2.64, 5.13], [4.54, 6.7, 13.29], [3.25, 5.19, 8.41], [5.66, 8.58, 12.05], [5.17, 1.73, 4.73], [7.65, 12.24, 3.45], [1.45, 4.09, 1.79], [2.86, 2.96, 4.88], [1.84, 3.83, 12.76], [7.62, 0.61, 8.14], [2.29, 0.57, 1.07], [10.39, 0.36, 0.82], [5.82, 2.0, 7.09], [12.76, 11.37, 1.6], [1.22, 7.11, 10.68], [1.75, 9.51, 9.87], [12.22, 8.64, 4.35], [11.68, 8.54, 10.56], [7.09, 2.29, 3.18], [4.04, 12.46, 2.13]], "S": [[6.43, 5.41, 4.59], [5.8, 7.25, 10.25], [4.47, 7.73, 7.27], [3.7, 12.98, 9.53], [13.24, 9.02, 2.19], [8.86, 0.83, 3.21], [9.22, 2.15, 8.65], [8.94, 0.73, 12.25], [3.05, 4.84, 6.13], [6.27, 2.47, 10.71], [9.15, 5.37, 9.75], [7.99, 7.39, 7.25], [7.48, 7.23, 1.59], [9.52, 3.94, 5.41], [8.08, 4.61, 12.92], [0.72, 5.73, 8.83], [12.64, 6.97, 11.83], [12.12, 13.13, 7.37], [1.31, 9.11, 7.58], [13.03, 10.27, 10.58], [11.27, 7.88, 8.45], [5.94, 10.59, 8.2], [2.85, 3.1, 9.46], [3.41, 10.32, 1.63], [3.52, 4.61, 2.59], [6.07, 4.19, 7.85], [4.53, 10.52, 11.73], [11.26, 3.66, 11.36], [12.73, 6.74, 5.49], [12.75, 3.43, 6.62], [2.28, 1.08, 6.51]]}}, "density": {"method": "The volume that VASP's r²SCAN+rVV10 gave after the learned potential's quench.", "known_error": "It was about 4% under the measured density in 32 chalcogenide glasses and films.", "g_per_cm3": 4.2}, "thermal_conductivity": {"method": "Calculated by the harmonic theory of Allen and Feldman, in r²SCAN+rVV10 without spin, by our plane-wave PAW DFT code. That relaxed the cell's atoms again at its volume, to 0.003 eV/Å, and found its force constants by perturbation theory, at 420 eV and Γ. They were interpolated to 4×4×4 wavevectors. The long-ranged forces of the Born charges are left out in this cell, where the filled and empty levels at that k-point, which may be a defect's, lie within 0.5 eV, and the levels there are smeared by 0.05 eV. A mode's diffusivity sums its couplings to the others by the heat flux, and we gave that sum's delta function a Gaussian's standard deviation of 0.56 meV, which is four spacings of the lower half of the modes. The modes have Bose–Einstein statistics, and the structure is frozen at every temperature. Anharmonicity, the long free paths of sound waves, any electrons' heat and a film's interfaces are left out.", "known_error": "It usually reads low, and it failed its check on changes. For about 35 chalcogenide glasses and films at room temperature, it gave a median of about 0.75 of the measured value, and 0.6 to 1.15 for eight in ten. Most bulk selenides read about 0.7, as did Ge₂Sb₂Te₅, the best-measured film, while one laboratory's films and two Te-rich glasses mostly read high. It followed the changes among bulk Ge–Ga–Se glasses, but among like tellurides it did worse than assuming none. Other temperatures are unchecked, and many such glasses soften or crystallise below 600 K.", "at_300_k_w_per_m_k": 0.248, "along_x_y_and_z_at_300_k_w_per_m_k": [0.266, 0.234, 0.243], "by_temperature_w_per_m_k": {"100 K": 0.211, "150 K": 0.231, "200 K": 0.24, "250 K": 0.245, "300 K": 0.248, "400 K": 0.251, "500 K": 0.252, "600 K": 0.253}}, "run_times": ["r²SCAN+rVV10 relaxation, perturbation theory and Allen–Feldman sums in our DFT code (100 atoms): 772 s on 16 vCPUs (AMD EPYC)."]}